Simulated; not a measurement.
{"material": "amorphous SiO₂/largely crystalline HfO₂ with an oxide layer of 75% Ac and 25% Ce", "family": "dipole layers between amorphous silica and largely crystalline hafnia", "design": {"dopant": "Ac", "codopant": "Ce", "share": 25}, "added_cations_1e14_per_cm2": {"Ac": 5.44, "Ce": 1.81}, "method": "Learned potentials made this structure. NEP89 quenched the two films, and PET-MAD relaxed them, and then, with every mass set to 25 u, melted the middle of the stack at 5000 K, held it at 3200 K for 4.5 ps, cooled it to 1400 K in 9 ps and then to 100 K, and relaxed it. r²SCAN at 500 eV (PAW, Γ point, dipole correction) then relaxed it for up to 12 steps, towards 0.12 eV/Å. Atoms tagged 0 stayed where the potentials put them, and those tagged 2 moved as one body. The undoped stacks' and crystalline oxides' values were calculated beforehand in the DFT code, with the same PAW files. A threshold shift is the vacuum step of a blank, which is the same stack with a layer of HfO₂, less this stack's.", "check_against_measurements": "This method missed its check: for six elements, differences between mean shifts were 0.32 V off, where 0.25 was allowed and predicting no change gives 0.44. That supports a large change's direction, and not its size. The other quantities are unchecked. No measured shift was compared for Ac. No measured shift was compared for Ce.", "limits": "There is no silicon channel, gate metal or fixed charge, and the layer was put at the interface by hand. The potentials have no explicit long-range electrostatics. PET-MAD's energies favour large dipoles more than r²SCAN's do, so it probably exaggerates differences between layers. The slab's free faces can set its gap. The melt's height is fixed by an assumed volume for each oxide, which the added thickness mostly repeats.", "note": "This is one small glass. Its step scatters from glass to glass by 0.6 to 1.2 V, depending on the layer, so only the mean of many is a prediction. A state's shares are as the DFT code divides it among the atoms, and another division would give other shares.", "zero_of_the_shifts": "The blank only adds HfO₂ to HfO₂, which should shift nothing, yet its vacuum step lies 0.26 ± 0.05 V from that of the stack with no layer, for an unknown cause. So the zero of these shifts is unsure by about that much, and those from the blank were mostly more negative than the measured ones.", "threshold_shift_of_all_cells_V": {"mean": -0.518, "standard_error": 0.067, "cells": 126, "mean_from_the_stack_with_no_layer": -0.249}, "r2SCAN": {"vacuum_step_hafnia_less_silica_eV": -1.174, "slab_gap_eV": 1.474, "highest_filled_state_shares": {"O": 0.95, "Si": 0.03, "Hf": 0.0, "Ac": 0.02, "Ce": 0.0}, "lowest_empty_state_shares": {"O": 0.05, "Si": 0.0, "Hf": 0.0, "Ac": 0.0, "Ce": 0.95}, "threshold_shift_V": -0.288, "largest_force_left_eV_per_angstrom": 0.078, "dopants": {"Ac": {"effective_coordination_number": 5.25, "oxygen_bond_angstrom": 2.52, "share_of_its_oxygens_on_Si": 0.64, "share_of_its_oxygens_on_Hf": 0.43}, "Ce": {"effective_coordination_number": 5.91, "oxygen_bond_angstrom": 2.293, "share_of_its_oxygens_on_Si": 0.36, "share_of_its_oxygens_on_Hf": 0.71}}, "Si_O_Si_bridges": 39, "oxygens_on_one_Si": 18, "O_O_bonds": 0}, "structure_from_the_learned_potentials": {"cell_angstrom": [10.5, 10.5, 30.0], "elements": "O Si O O O O O O O O O O O Si Si Si O O Si Si O O O O Si Si O Si Si O Si O Si O O O O Si O Si Si O O O Si O O O O O Si O O O O O O O Si O Si O Si O O Si Si Si Si O O O Hf O O Hf Hf O O O O O O O O O O O O Hf O O O Hf O Hf O O O O O O Hf O Hf O O Hf Hf Hf O O Hf O O O Hf Hf O O O O Hf O Hf Hf O Hf O Hf O Hf O O Hf Hf O O O Hf O O O Hf Ac O O O Ac Ac O O O Ce O Ac O Ac Ac Ce O O O O O", "tags": "011001110001000011001101111100011001001110000010100101100001111000110011111211222221112122211112112122211122112122221122112121221122211222111212111111111111111111111", "positions_angstrom": [[9.02, 7.674, 6.17], [10.373, 3.911, 15.377], [3.516, 8.035, 10.726], [6.569, 7.898, 8.78], [5.704, 0.952, 7.821], [3.345, 10.186, 12.403], [3.49, 4.821, 16.424], [2.686, 1.787, 9.605], [7.184, 9.766, 6.232], [5.627, 4.313, 5.604], [6.888, 3.154, 7.488], [0.81, 5.194, 15.083], [9.786, 10.264, 6.129], [10.114, 6.482, 6.508], [3.222, 9.884, 6.45], [6.782, 3.162, 5.86], [0.98, 9.545, 12.933], [5.509, 8.595, 12.262], [4.653, 4.762, 6.869], [9.652, 3.538, 6.144], [5.766, 6.093, 10.523], [0.975, 7.04, 10.804], [3.261, 10.345, 8.002], [5.83, 2.297, 9.927], [7.642, 4.245, 14.278], [2.385, 6.983, 10.093], [1.685, 10.046, 10.376], [1.62, 8.509, 14.044], [9.175, 4.836, 8.766], [6.327, 1.685, 5.37], [5.993, 0.391, 6.298], [7.875, 8.63, 10.989], [1.8, 10.5, 11.943], [0.166, 2.249, 6.003], [3.303, 5.57, 6.445], [10.458, 2.92, 14.057], [5.41, 5.811, 7.835], [2.508, 6.942, 6.862], [7.226, 0.085, 9.516], [6.423, 1.987, 15.861], [7.61, 9.02, 9.4], [2.224, 7.022, 8.454], [3.272, 8.268, 6.37], [9.987, 6.098, 8.1], [8.67, 9.215, 6.66], [1.891, 0.118, 5.829], [2.565, 7.272, 13.49], [4.352, 3.371, 7.706], [7.059, 2.709, 14.519], [10.084, 5.055, 5.698], [0.534, 0.724, 6.532], [9.914, 4.438, 10.129], [1.067, 7.062, 6.15], [1.316, 1.526, 12.165], [6.651, 0.374, 16.01], [8.748, 9.251, 8.282], [8.274, 3.358, 5.288], [9.363, 3.619, 7.728], [5.638, 2.512, 8.294], [6.709, 0.384, 11.97], [7.081, 9.28, 12.308], [4.803, 10.333, 10.32], [1.342, 2.801, 13.194], [4.597, 10.316, 5.73], [0.81, 0.624, 8.162], [6.348, 6.304, 9.035], [6.134, 0.759, 10.465], [4.267, 9.292, 11.417], [2.168, 0.381, 9.051], [7.698, 5.417, 9.03], [7.787, 8.913, 13.668], [3.105, 5.559, 10.471], [0.188, 7.693, 19.275], [7.197, 7.579, 17.137], [8.838, 3.879, 18.998], [1.994, 0.842, 24.279], [1.984, 10.196, 20.646], [0.272, 6.238, 20.774], [3.744, 7.241, 24.71], [3.743, 10.048, 24.651], [7.242, 10.05, 24.659], [7.245, 1.991, 24.709], [3.744, 4.799, 24.656], [5.38, 9.105, 18.968], [7.186, 3.704, 20.983], [0.654, 3.103, 16.586], [8.984, 4.845, 22.703], [7.241, 1.007, 20.73], [8.993, 7.566, 22.895], [8.993, 0.844, 24.281], [5.492, 10.093, 22.698], [8.849, 1.282, 18.83], [0.201, 7.738, 17.228], [5.509, 10.368, 20.552], [0.415, 0.924, 20.311], [1.994, 6.093, 24.284], [7.234, 6.269, 20.832], [3.78, 8.933, 21.043], [8.983, 10.094, 22.697], [2.13, 3.706, 19.072], [7.242, 4.801, 24.664], [5.493, 4.845, 22.702], [5.495, 0.844, 24.283], [5.475, 1.272, 18.944], [5.507, 5.147, 20.65], [3.693, 6.207, 20.767], [3.744, 1.989, 24.709], [0.245, 3.43, 23.183], [2.874, 2.996, 16.16], [1.961, 5.079, 20.577], [1.992, 4.841, 22.701], [2.907, 1.624, 17.706], [3.746, 8.679, 23.18], [1.995, 2.314, 22.892], [5.494, 7.566, 22.898], [1.991, 10.09, 22.696], [3.722, 7.662, 19.31], [8.975, 5.14, 20.598], [0.242, 10.048, 24.649], [0.245, 7.241, 24.709], [8.958, 9.089, 18.966], [8.97, 6.563, 19.084], [0.244, 8.678, 23.179], [2.546, 2.638, 14.252], [7.244, 3.434, 23.186], [8.984, 10.417, 20.47], [7.245, 7.242, 24.712], [3.745, 3.43, 23.183], [0.21, 3.721, 20.965], [7.209, 2.494, 19.208], [0.246, 1.99, 24.708], [8.993, 6.095, 24.286], [5.496, 2.316, 22.897], [7.213, 8.998, 20.944], [7.278, 7.716, 19.267], [5.495, 6.094, 24.287], [8.994, 2.318, 22.895], [0.243, 4.799, 24.654], [5.518, 6.53, 19.06], [3.848, 2.527, 19.361], [3.775, 3.687, 21.076], [1.994, 7.564, 22.894], [0.211, 8.966, 20.999], [7.244, 8.683, 23.183], [4.327, 10.13, 16.811], [8.804, 4.367, 15.524], [6.958, 2.858, 17.137], [3.587, 0.961, 20.597], [4.583, 6.032, 12.424], [5.851, 5.397, 16.885], [8.376, 4.716, 12.949], [6.335, 5.226, 14.521], [1.497, 4.099, 12.242], [1.908, 6.821, 16.393], [5.404, 3.879, 19.026], [8.668, 8.884, 15.933], [1.952, 6.482, 18.874], [1.675, 3.793, 9.792], [10.354, 6.02, 12.605], [0.129, 2.611, 18.873], [2.398, 9.134, 15.337], [4.761, 2.162, 15.875], [0.219, 7.81, 14.555], [3.822, 7.633, 17.21], [2.09, 9.058, 19.029]]}, "structure_after_r2SCAN": {"cell_angstrom": [10.5, 10.5, 30.0], "elements": "O Si O O O O O O O O O O O Si Si Si O O Si Si O O O O Si Si O Si Si O Si O Si O O O O Si O Si Si O O O Si O O O O O Si O O O O O O O Si O Si O Si O O Si Si Si Si O O O Hf O O Hf Hf O O O O O O O O O O O O Hf O O O Hf O Hf O O O O O O Hf O Hf O O Hf Hf Hf O O Hf O O O Hf Hf O O O O Hf O Hf Hf O Hf O Hf O Hf O O Hf Hf O O O Hf O O O Hf Ac O O O Ac Ac O O O Ce O Ac O Ac Ac Ce O O O O O", "tags": "011001110001000011001101111100011001001110000010100101100001111000110011111211222221112122211112112122211122112122221122112121221122211222111212111111111111111111111", "positions_angstrom": [[9.02, 7.674, 6.17], [9.9, 3.617, 15.123], [3.42, 7.97, 10.757], [6.569, 7.898, 8.78], [5.704, 0.952, 7.821], [3.161, 10.136, 12.339], [2.906, 4.565, 16.19], [2.708, 1.724, 9.698], [7.184, 9.766, 6.232], [5.627, 4.313, 5.604], [6.888, 3.154, 7.488], [0.313, 4.923, 14.854], [9.786, 10.264, 6.129], [10.114, 6.482, 6.508], [3.222, 9.884, 6.45], [6.782, 3.162, 5.86], [0.804, 9.243, 12.691], [5.392, 8.604, 12.25], [4.653, 4.762, 6.869], [9.652, 3.538, 6.144], [5.758, 6.096, 10.497], [0.883, 6.891, 10.762], [3.261, 10.345, 8.002], [5.793, 2.279, 9.921], [7.206, 3.982, 14.048], [2.311, 6.911, 10.094], [1.649, 9.893, 10.236], [1.309, 8.3, 13.921], [9.175, 4.836, 8.766], [6.327, 1.685, 5.37], [5.993, 0.391, 6.298], [7.809, 8.622, 10.974], [1.608, 10.303, 11.81], [0.166, 2.249, 6.003], [3.303, 5.57, 6.445], [10.014, 2.668, 13.78], [5.41, 5.811, 7.835], [2.508, 6.942, 6.862], [7.186, 0.08, 9.503], [5.95, 1.763, 15.636], [7.59, 9.025, 9.389], [2.224, 7.022, 8.454], [3.272, 8.268, 6.37], [9.987, 6.098, 8.1], [8.67, 9.215, 6.66], [1.891, 0.118, 5.829], [2.357, 7.057, 13.624], [4.352, 3.371, 7.706], [6.56, 2.472, 14.278], [10.084, 5.055, 5.698], [0.534, 0.724, 6.532], [9.85, 4.41, 10.137], [1.067, 7.062, 6.15], [0.926, 1.255, 11.965], [6.147, 0.159, 15.764], [8.748, 9.251, 8.282], [8.274, 3.358, 5.288], [9.363, 3.619, 7.728], [5.638, 2.512, 8.294], [6.641, 0.364, 11.952], [6.967, 9.259, 12.266], [4.744, 10.299, 10.308], [0.944, 2.518, 12.996], [4.597, 10.316, 5.73], [0.81, 0.624, 8.162], [6.348, 6.304, 9.035], [6.075, 0.734, 10.45], [4.151, 9.27, 11.388], [2.168, 0.381, 9.051], [7.698, 5.417, 9.03], [7.64, 8.823, 13.613], [3.055, 5.49, 10.437], [-0.241, 7.372, 19.03], [6.727, 7.308, 16.952], [8.405, 3.582, 18.749], [1.513, 0.541, 24.008], [1.523, 9.892, 20.376], [-0.181, 5.928, 20.54], [3.262, 6.939, 24.44], [3.262, 9.746, 24.381], [6.761, 9.748, 24.388], [6.764, 1.69, 24.439], [3.263, 4.497, 24.386], [4.881, 8.819, 18.731], [6.709, 3.399, 20.718], [0.152, 2.809, 16.347], [8.503, 4.544, 22.432], [6.794, 0.705, 20.452], [8.512, 7.265, 22.625], [8.512, 0.543, 24.011], [5.011, 9.792, 22.427], [8.408, 0.995, 18.566], [-0.224, 7.376, 17.004], [5.046, 10.078, 20.286], [-0.043, 0.625, 20.043], [1.513, 5.791, 24.013], [6.773, 5.956, 20.582], [3.291, 8.626, 20.788], [8.502, 9.792, 22.426], [1.655, 3.412, 18.792], [6.761, 4.499, 24.394], [5.012, 4.543, 22.431], [5.014, 0.542, 24.012], [5.016, 0.994, 18.712], [5.04, 4.845, 20.387], [3.227, 5.907, 20.536], [3.263, 1.687, 24.438], [-0.236, 3.128, 22.913], [2.384, 2.696, 15.973], [1.508, 4.78, 20.309], [1.51, 4.539, 22.43], [2.406, 1.311, 17.496], [3.265, 8.377, 22.91], [1.514, 2.013, 22.621], [5.013, 7.264, 22.627], [1.51, 9.788, 22.425], [3.256, 7.359, 19.065], [8.513, 4.846, 20.338], [-0.239, 9.747, 24.378], [-0.236, 6.939, 24.438], [8.518, 8.803, 18.685], [8.524, 6.277, 18.861], [-0.237, 8.376, 22.908], [2.054, 2.218, 14.12], [6.763, 3.133, 22.915], [8.529, 10.117, 20.196], [6.764, 6.941, 24.441], [3.264, 3.128, 22.912], [-0.253, 3.406, 20.698], [6.752, 2.206, 18.932], [-0.235, 1.688, 24.437], [8.512, 5.794, 24.016], [5.015, 2.015, 22.626], [6.749, 8.708, 20.683], [6.819, 7.416, 19.011], [5.014, 5.792, 24.016], [8.513, 2.016, 22.624], [-0.238, 4.498, 24.384], [5.051, 6.253, 18.857], [3.384, 2.217, 19.102], [3.292, 3.381, 20.81], [1.513, 7.262, 22.623], [-0.255, 8.666, 20.74], [6.762, 8.382, 22.912], [3.9, 9.84, 16.545], [8.345, 4.057, 15.296], [6.538, 2.602, 16.908], [3.114, 0.658, 20.341], [4.527, 6.008, 12.377], [5.294, 5.17, 16.65], [7.927, 4.466, 12.724], [5.936, 5.008, 14.324], [1.241, 3.845, 12.137], [1.502, 6.48, 16.092], [4.918, 3.595, 18.758], [8.39, 8.639, 15.862], [1.507, 6.167, 18.654], [1.631, 3.728, 9.733], [9.997, 5.763, 12.388], [-0.326, 2.316, 18.624], [1.927, 9.047, 15.223], [4.304, 2.018, 15.727], [-0.091, 7.57, 14.359], [3.389, 7.276, 16.955], [1.62, 8.75, 18.765]]}, "run_times": ["melt and quench of 2 cells with the learned potential PET-MAD, 64 runs (165 atoms): 2,107 to 7,137 s each on 4 vCPUs (AMD EPYC, Intel Xeon).", "r²SCAN relaxation, 128 runs (165 atoms): 450 to 18,720 s each on 16 vCPUs (AMD EPYC, Intel Xeon).", "HSE06 single point, 4 runs (165 atoms): 809 to 3,202 s each on 16 vCPUs (AMD EPYC, Intel Xeon)."]}